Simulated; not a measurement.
{"formula": "YPd14Bi", "space_group": "P4/mmm", "property": "electric field gradients and quadrupole couplings", "method": {"name": "r²SCAN", "program": "our DFT code", "known_error": "In our tests on 74 crystals, 83 quadrupole couplings of various elements lay typically 10% from the measured ones, and within 25% four times in five, though small ones can be far off."}, "notes": ["The gradients are for atoms at rest. Vzz is the tensor's principal value of largest size. A coupling is the size of eQVzz/h, for the isotope's tabulated quadrupole moment Q (Stone, IAEA, INDC(NDS)-0833, 2021, and for Bi arXiv:2503.19488). A site's number counts its element's sites in the structure's order. The gradients are calculated with harder PAW data than usual, which can change the gradients at elements other than Bi by about a tenth.", "Spin–orbit coupling is left out, which can move the gradients at and beside Bi. In our tests it moved some heavy elements' by next to nothing, and Bi's in Bi₂Se₃ by over half."], "caution": "Some of these results are doubtful; see the notes after them.", "values": {"sites": {"Y": {"Vzz_1e21_V_per_m2": -1.95, "asymmetry": 0.0}, "Pd1": {"Vzz_1e21_V_per_m2": -2.62, "asymmetry": 0.0, "isotope": "105Pd", "quadrupole_coupling_size_MHz": 41.9, "highest_NQR_line_MHz": 12.6}, "Pd2": {"Vzz_1e21_V_per_m2": -4.33, "asymmetry": 0.0, "isotope": "105Pd", "quadrupole_coupling_size_MHz": 69.2, "highest_NQR_line_MHz": 20.7}, "Pd3": {"Vzz_1e21_V_per_m2": -0.78, "asymmetry": 0.11, "isotope": "105Pd", "quadrupole_coupling_size_MHz": 12.5, "highest_NQR_line_MHz": 3.73}, "Pd4": {"Vzz_1e21_V_per_m2": -9.36, "asymmetry": 0.68, "isotope": "105Pd", "quadrupole_coupling_size_MHz": 149, "highest_NQR_line_MHz": 41.7}, "Pd5": {"Vzz_1e21_V_per_m2": -3.56, "asymmetry": 0.75, "isotope": "105Pd", "quadrupole_coupling_size_MHz": 56.9, "highest_NQR_line_MHz": 15.7}, "Bi": {"Vzz_1e21_V_per_m2": -5.1, "asymmetry": 0.0, "Vzz_axis": "along c", "isotope": "209Bi", "quadrupole_coupling_size_MHz": 52.1, "highest_NQR_line_MHz": 8.68}}}, "structure": {"cell": {"a": 5.687, "c": 7.926}, "sites": [["Y", "1a", 0, 0, 0], ["Pd", "1b", 0, 0, 0.5], ["Pd", "1d", 0.5, 0.5, 0.5], ["Pd", "2e", 0, 0.5, 0.5], ["Pd", "2f", 0, 0.5, 0], ["Pd", "8r", 0.2498, 0.2498, 0.2583], ["Bi", "1c", 0.5, 0.5, 0]], "relaxed_in": "r²SCAN", "starting_structure": "a calculated one from the Alexandria database"}, "ground_state": {"method": "r²SCAN", "program": "our DFT code", "energy_above_hull_meV_per_atom": 27, "magnetic_order": "none"}, "notes_on_the_results": {"notes": ["At Bi, a coarser mesh of k-points changes the gradient by 7%.", "By Löwdin's projections, Bi's p orbital along the axis of Vzz holds 1.02 electrons, and the two across it 1.00 each on average. These counts move charge from anions to cations, so they compare only between sites with like neighbours, and to about 0.03 electron. In our tests an imbalance of under 0.2 electron followed the gradient poorly.", "The gradient at Pd1, Pd2, Pd3, Pd4 and Pd5 is what is left of large parts that cancel. In our repeats of gradients over 0.3 × 10²¹ V/m² that passed our other checks, our DFT code's and VASP's sizes differed by over a quarter at 3 of 36 sites of Pd and 12 of 55 of Pt.", "At Y, Pd1, Pd2, Pd3, Pd4 and Pd5, a coarser mesh of k-points may change the gradient by up to a quarter, or by 0.04 × 10²¹ V/m² where it is small."]}, "run_times": {"this_property": ["Our DFT code, r²SCAN single point with electric field gradients (16 atoms, 720 k-points, 800 eV cutoff): 50 s on 16 vCPUs (Intel Xeon).", "Our DFT code, r²SCAN single point with electric field gradients (16 atoms, 360 k-points, 800 eV cutoff): 3.6 min on 4 vCPUs (Intel Xeon).", "Our DFT code, r²SCAN single point (16 atoms, 864 k-points): 51 s on 16 vCPUs (Intel Xeon).", "Together these used 41 vCPU-minutes."]}}